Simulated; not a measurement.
{"formula": "Ba2Sn", "space_group": "Fm-3m", "property": "orbital make-up of the electronic states", "method": {"name": "r²SCAN, with Löwdin's projections of the states", "program": "our DFT code", "known_error": "In our tests on 61 crystals, our DFT code and VASP agreed within 0.05 eV on a centre and 1 point on a share nine times in ten, but another choice of orbitals often changes a share by 10 to 60% of itself, and typically moves a centre by 0.1 eV, or by 0.3 for an early metal's d and 0.7 for a metal's p."}, "notes": ["Our DFT code projects the states on free atoms' orbitals, made orthogonal by Löwdin's method, and our own script averages over energy, so counts and shares are approximate.", "A shell's centre is the mean energy of the middle 80% of its filled states, over all its element's atoms, and its marks are the means around their 10% and 90% points. Its count includes its share of the bonds, so a formally empty shell has one too.", "Energies are from the valence-band top, and states are counted down to −17 eV. A shell may have gaps between its marks, so its centre is a mean and needn't be a level. Weight in a distant band can pull a mark far out, and the centre too.", "The shares of the highest filled and the lowest empty state are means over any states that are degenerate with them. Those within 0.3 eV can differ, since a flatter band nearby can outweigh that state.", "The rest of the states lies in shells that aren't named, such as most elements' outer s, or in no orbital, as between the atoms. Most metals' empty p shells aren't projected on, so their neighbours' counts and shares take in part of that weight.", "The empty d shell of Ba is projected on for the shares, and not for the counts.", "The d shell of Ba is wide enough to take in part of the neighbours' states, so its weight in the filled states can be too high.", "These states are calculated without spin–orbit coupling, which would split Ba 5p and Sn 5p."], "caution": "The crystal's structure or ground state is in some doubt; see the notes after the results.", "structure": {"cell": {"a": 8.425}, "sites": [["Ba", "8c", 0.25, 0.25, 0.25], ["Sn", "4a", 0, 0, 0]], "relaxed_in": "r²SCAN", "starting_structure": "a calculated one from the Alexandria database"}, "values": {"filled_shells": {"Ba 5p": {"electrons_per_atom": 6.0, "centre_eV": -14.18, "lower_mark_eV": -14.4, "upper_mark_eV": -14.0}, "Sn 5s": {"electrons_per_atom": 1.7, "centre_eV": -6.1, "lower_mark_eV": -6.3, "upper_mark_eV": -6.0}, "Sn 5p": {"electrons_per_atom": 4.5, "centre_eV": -0.74, "lower_mark_eV": -1.5, "upper_mark_eV": -0.2}}, "shares_within_0.3_eV_of_the_valence_band_top_percent": {"Sn 5p": 74, "Ba 5d": 21, "the rest": 6}, "shares_within_0.3_eV_of_the_conduction_band_bottom_percent": {"Ba 5d": 85, "Sn 5p": 3, "Sn 5s": 3, "the rest": 9}, "shares_of_the_highest_filled_state_percent": {"Sn 5p": 83, "Ba 5d": 12, "the rest": 5}, "shares_of_the_lowest_empty_state_percent": {"Ba 5d": 71, "Sn 5s": 12, "the rest": 17}}, "ground_state": {"method": "r²SCAN", "program": "our DFT code", "energy_above_hull_meV_per_atom": 44, "magnetic_order": "none"}, "notes_on_the_results": {"notes": ["The highest energy at which Ba 5p holds most of the states is −13.91 eV, and the next band begins 7.40 eV above that.", "The remaining notes are on the crystal's structure and ground state.", "The crystal lies 44 meV per atom above another structure of this formula, one from the Materials Project in space group Pnma.", "In r²SCAN, a gap as narrow as this crystal's is often half the real one, or less."]}, "run_times": {"this_property": ["Our DFT code, r²SCAN single point with density of states, 2 runs (3 atoms, 6×6×6 k-mesh, 12×12×12 k-mesh for the density of states): 9 s each on 4 vCPUs (AMD EPYC).", "Of these, the runs added for the analysis of the shells (methods run: r²SCAN) used 36 vCPU-seconds.", "Of these, the runs added for the analysis of the band edges (methods run: r²SCAN) used 36 vCPU-seconds.", "A calculation may also rest on runs that weren't added for it."]}}